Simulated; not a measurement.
{"formula": "Cm4VO4Se4", "space_group": "C2/m", "property": "relaxed structure and formation energy", "method": {"name": "r²SCAN", "program": "dft", "known_error": "On compounds of Pa to Cm in our tests, with or without rVV10, it missed over 50 measured formation enthalpies by 0.07 to 0.08 eV per atom and 147 volumes by 2.2% on average."}, "notes": ["DFT took every step of the relaxation. No distortion of lower symmetry was looked for, except any that an order of spins or orbitals brings, so the crystal may be unstable against one.", "The values with spin–orbit coupling rest on a further run, with no atom moved and the spins started along c. All the others leave it out. With Pa to Cm we haven't tested the coupling's effect on the formation energy against measurement, and it can differ much between functionals and between programs.", "The hull is built from a list of measured and predicted phases of these elements, in the same method. Most of those were relaxed by a learned potential and then loosely by DFT, which in a few left the potential's cell as it was.", "In our tests the cohesive energies of 22 transition metals missed by 0.4 eV per atom on average, and a compound carries its elements' errors in proportion.", "In our tests the cohesive energies of Th to Cm missed by up to 1 eV per atom.", "The density takes Cm's mass number as 247.", "A label such as Cm1 counts that element's sites, in the structure's order.", "Our list of phases has no other structure of this formula, so none was compared.", "Nearly all the compounds of Cm from which the hull is built are copies of like elements' compounds, so a missing competing phase is likelier than usual.", "Curium has no stable isotope, so this crystal is radioactive.", "Its gap is called direct or indirect in the zone of the magnetic cell, which is twice as large as the crystal's primitive cell and folds its bands.", "With spin–orbit coupling a gap in r²SCAN is usually too narrow, so it needn't be nearer the real one than the gap without.", "r²SCAN can choose the wrong magnetic order, or give one to a crystal that really has none."], "caution": "Some of these results are doubtful; see the notes after them.", "structure": {"cell": {"a": 16.139, "b": 3.817, "c": 9.655, "beta": 118.33}, "sites": [["Cm", "4i", 0.2232, 0, 0.3193], ["Cm", "4i", 0.4764, 0, 0.6701], ["V", "2a", 0, 0, 0], ["O", "4i", 0.0498, 0, 0.2146], ["O", "4i", 0.3179, 0, 0.591], ["Se", "4i", 0.1161, 0, 0.6318], ["Se", "4i", 0.3833, 0, 0.9836]], "relaxed_in": "r²SCAN", "before_relaxation": {"source": "a guess, made by putting other elements into another crystal's structure, with its cell estimated from like compounds, by learned potentials and a fit to DFT's volumes", "space_group": "C2/m", "cell": {"a": 15.997, "b": 3.804, "c": 9.72, "beta": 118.21}, "sites": [["Cm", "4i", 0.2224, 0, 0.3234], ["Cm", "4i", 0.4773, 0, 0.6717], ["V", "2a", 0, 0, 0], ["O", "4i", 0.0493, 0, 0.2158], ["O", "4i", 0.3185, 0, 0.5907], ["Se", "4i", 0.1164, 0, 0.632], ["Se", "4i", 0.3804, 0, 0.9816]]}}, "values": {"formation_energy_eV_per_atom": -2.663, "energy_above_hull_meV_per_atom": 0, "cohesive_energy_eV_per_atom": 5.84, "band_gap_eV": 0.91, "gap_is_direct": true, "least_direct_gap_eV": 0.91, "density_g_per_cm3": 9.0, "volume_Å3_per_atom": 20.14, "magnetic_order": "antiferromagnetic", "kind_of_order_is_decided_in_this_method": true, "net_moment_μB_per_formula_unit": 0.0, "formation_energy_with_spin_orbit_eV_per_atom": -2.644, "band_gap_with_spin_orbit_eV": 0.81, "dimensions_of_bonding": 3, "is_polar": false, "nearest_neighbours_Å": {"V–O": 1.83, "Cm–O": 2.3, "V–Se": 2.63, "Cm–Se": 3.02}, "neighbours": {"Cm1": "4 O (2 at 2.32, 1 at 2.33 and 1 at 2.48 Å) and 4 Se (2 at 3.07 and 2 at 3.22 Å)", "Cm2": "3 O (1 at 2.30 and 2 at 2.35 Å) and 5 Se (1 at 3.02, 2 at 3.11 and 2 at 3.20 Å) [CmO₃Se₅ square antiprism]", "V": "2 O at 1.83 Å (180° apart) and 4 Se at 2.63 Å [VO₂Se₄ octahedron]", "O1": "1 V at 1.83 Å and 3 Cm (2 at 2.35 and 1 at 2.48 Å)", "O2": "4 Cm (1 at 2.30, 2 at 2.32 and 1 at 2.33 Å)", "Se1": "6 Cm (2 at 3.07, 2 at 3.11 and 2 at 3.20 Å)", "Se2": "2 V at 2.63 Å (93° apart) and 3 Cm (1 at 3.02 and 2 at 3.22 Å)"}, "shortest_distances_of_other_pairs_Å": {"Cm–V": 3.46, "Cm–Cm": 3.7, "V–V": 3.82}, "lowest_mixture_of_other_formulas": [{"formula": "Cm7VO4Se8", "space_group": "Pbam", "share_of_atoms": 0.769, "formation_energy_eV_per_atom": -2.502, "structure_is_by_analogy": true}, {"formula": "CmVO4", "space_group": "I4_1/amd", "share_of_atoms": 0.231, "formation_energy_eV_per_atom": -3.172, "structure_is_by_analogy": true}], "energy_above_that_mixture_meV_per_atom": -6}, "notes_on_the_results": {"notes": ["Through its 4 O and 4 Se, Cm1 shares faces with 3 Cm and 1 V, edges with 5 Cm, and corners with 6 Cm and 2 V. Through its 3 O and 5 Se, Cm2 shares faces with 4 Cm, edges with 5 Cm and 2 V, and corners with 6 Cm. Through its 2 O and 4 Se, V shares faces with 2 Cm, edges with 4 Cm and 2 V, and corners with 4 Cm.", "The formation energy is relative to antiferromagnetic distorted double hcp Cm, bcc V, O₂ molecules and trigonal Se.", "The relaxed crystal is itself among the listed phases, one built by analogy with a form of Gd₄VO₄Se₄.", "Its band edges weren't searched for again with spin–orbit coupling, so its gap with that may be too wide.", "Without a U, the gap in r²SCAN of a compound with moments on an open d shell can be several times too narrow."]}, "run_times": {"relaxation_and_ground_state": ["r²SCAN single point, 14 runs (13 atoms, spin-polarised): from 64 s (40 k-points) to 2.1 min (54 k-points, light settings) on 4 vCPUs (Intel Xeon), summing to 22 min.", "r²SCAN single point, 26 runs (spin-polarised): from 27 s (26 atoms, 30 k-points, light settings) to 92 s (13 atoms, 192 k-points) on 16 vCPUs (Intel Xeon), summing to 22 min.", "r²SCAN relaxation, 4 runs (spin-polarised): from 2.3 min (13 atoms, 81 k-points, 9 steps) to 5.5 min (26 atoms, 80 k-points, 5 steps) on 16 vCPUs (Intel Xeon), summing to 15 min.", "r²SCAN single point with band energies, 4 runs (26 atoms, spin-polarised): from 80 s (30 k-points, bands at 10 k-points) to 4.7 min (80 k-points, bands at 100 k-points) on 16 vCPUs, summing to 11 min.", "r²SCAN+SOC single point with band energies (26 atoms, 30 k-points, bands at 10 k-points): 19 min on 16 vCPUs (Intel Xeon).", "Together these used 19 vCPU-hours."]}}